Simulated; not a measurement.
{"formula": "Sr2PdCuGa4", "space_group": "Amm2", "property": "surface energy and work function", "of": {"face": "(1 0 0)", "terminations": ["half a plane of Ga, with Ga at 0.87 Å and SrCu at 2.19 Å beneath it as cut", "half a plane of Ga, with SrPd at 1.42 Å beneath it as cut"]}, "method": {"name": "r²SCAN on a slab", "program": "dft", "known_error": "In our r²SCAN tests, work functions were 0.2 eV too low on average and up to 0.7 (37 faces of 16 crystals), and five elements' mean surface energies within 21% of measurement; compounds' are untested."}, "notes": ["The surface stress is rough: in our test on one face of a metal, it went from 0.8 to 1.9 N/m with the mesh and the thickness.", "The cut leaves half of one plane on each side, and a face that ends in a whole plane can have very different values.", "The cut breaks 19.0 Sr–Ga (3.32 to 3.59 Å), 8.4 Pd–Ga (2.58 to 2.59 Å), 6.3 Ga–Ga (2.83 to 2.87 Å), 4.2 Sr–Sr (3.79 Å) and 2.1 Cu–Ga (2.48 Å) bonds per nm², for the two new faces together.", "The slab's two sides differ, so its energy and stress are their means, and any pair of numbers is in the order of the terminations.", "The slab is bare and stoichiometric. A learned potential (PET-OMat) chose its cut and starting positions, from which r²SCAN relaxed it, with its middle held. A reconstruction may have been missed, and no other thickness was tried."], "values": {"mean_surface_energy_J_per_m2": 1.0, "work_function_eV": [4.34, 3.52], "mean_tensile_surface_stress_averaged_over_directions_N_per_m": 0.2, "outer_atoms_move_out_from_slab_middle_A": [{"Ga": -0.13}, {"Ga": -0.26}]}, "structure": {"cell": {"a": 7.211, "b": 4.151, "c": 11.405}, "sites": [["Sr", "2a", 0, 0, 0], ["Sr", "2b", 0.5, 0, 0.1018], ["Pd", "2a", 0, 0, 0.2744], ["Cu", "2b", 0.5, 0, 0.8263], ["Ga", "4c", 0.1965, 0, 0.7242], ["Ga", "4c", 0.317, 0, 0.3811]], "relaxed_in": "r²SCAN", "starting_structure": "a calculated one from the Open Quantum Materials Database", "slab": {"atoms": 32, "thickness_A": 14.4, "surface_cell": {"a": 6.07, "b": 8.3, "gamma": 110.0}}}, "ground_state": {"method": "r²SCAN", "program": "dft", "energy_above_hull_meV_per_atom": 42, "magnetic_order": "none"}, "notes_on_the_results": {"notes": ["Another cut of this face gives 0.97 J/m², as the mean of its two sides."]}, "run_times": {"this_property": ["The learned potential PET-OMat, first guess at the structure, which DFT may not use (8 atoms): 8 s on 4 vCPUs (AMD EPYC).", "The learned potential PET-OMat, screening and relaxations of candidate slabs, 3 runs (at most 112 atoms): from 33 s (1 face) to 3.7 min (13 faces) on 16 vCPUs (AMD EPYC), summing to 5.0 min.", "r²SCAN relaxation in a fixed cell, 4 runs (cell with vacuum): from 34 s (16 atoms, 81 k-points, 6 steps) to 3.2 min (32 atoms, 30 k-points, 5 steps) on 16 vCPUs, summing to 7.2 min.", "r²SCAN single point, 8 runs: from 16 s (8 atoms, 1,764 k-points) to 5.0 min (32 atoms, 63 k-points, cell with vacuum) on 16 vCPUs, summing to 13 min.", "Together these used 6.6 vCPU-hours.", "These runs were for 4 cuts of its faces together."]}}